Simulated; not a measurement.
{"formula": "Tl2PbInBr6", "space_group": "R3", "property": "band gap", "method": {"name": "HSE06, without phonons or spin–orbit coupling", "program": "dft", "known_error": "We have no test on such magnets, and in our tests on 44 magnetic insulators of 3d metals HSE06 missed the measured gap by 0.7 eV on average."}, "notes": ["Whether the gap is direct is judged in the zone of the magnetic cell, which is twice as large as the crystal's primitive cell and folds its bands.", "Spin–orbit coupling, which is left out, may narrow or close this gap.", "In our tests on 186 insulators with lead, it took 0.3 eV off the gap in the median, and up to 1.4.", "HSE06 with spin–orbit coupling isn't set up here for magnets.", "The remaining notes are on the crystal's structure and ground state.", "r²SCAN+rVV10 can choose the wrong magnetic order, or give one to a crystal that really has none."], "structure": {"cell": {"a": 7.94, "c": 19.695}, "sites": [["Tl", "3a", 0, 0, 0], ["Tl", "3a", 0, 0, 0.4998], ["Pb", "3a", 0, 0, 0.2166], ["In", "3a", 0, 0, 0.7162], ["Br", "9b", 0.0743, 0.3333, 0.792], ["Br", "9b", 0.0826, 0.73, 0.295]], "relaxed_in": "r²SCAN+rVV10", "starting_structure": "a calculated one from the Alexandria database"}, "values": {"band_gap_eV": 0.46, "gap_type": "indirect", "least_direct_gap_eV": 0.65, "band_gap_with_spin_orbit_eV": null, "sizes_of_the_largest_moments_within_atomic_spheres_μB": {"In": 0.28}}, "ground_state": {"method": "r²SCAN+rVV10", "program": "dft", "energy_above_hull_meV_per_atom": 100, "band_gap_eV": 0.06, "magnetic_order": "antiferromagnetic"}, "run_times": {"this_property": ["HSE06 single point with band energies, 2 runs (20 atoms, 12 k-points, spin-polarised): 4.9 min (bands at 7 k-points) and 6.1 min (bands at 9 k-points) on 32 vCPUs (Intel Xeon)."]}}